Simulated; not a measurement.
{"formula": "Ag2Sc2TiS6", "space_group": "P-31m", "property": "spin–orbit splittings at the band edges", "method": {"name": "r²SCAN with spin–orbit coupling", "program": "dft", "known_error": "In our tests on 11 semiconductors with no atom heavier than tellurium, r²SCAN's split-off energies were typically 5% under the measured ones (in Carrier and Wei, arXiv:cond-mat/0403409), while its gaps are usually too narrow, and its spin splittings have had only one test against measurement (Sakano et al., arXiv:1205.3005)."}, "notes": ["The bands, and so the gap, were made self-consistent with spin–orbit coupling, with no atom moved.", "The crystal has an inversion, which with time reversal keeps every level twofold, so no band's spins are split.", "The remaining notes are on the crystal's structure and ground state.", "r²SCAN puts Cu's and Ag's filled d levels too high, so such a compound's gap is typically 0.6 to 1.1 eV too narrow, and can close."], "structure": {"cell": {"a": 6.267, "c": 6.348}, "sites": [["Ag", "2c", "1/3", "2/3", 0], ["Sc", "2d", "1/3", "2/3", 0.5], ["Ti", "1b", 0, 0, 0.5], ["S", "6k", 0.3187, 0, 0.2746]], "relaxed_in": "r²SCAN", "starting_structure": "a calculated one from the Alexandria database"}, "values": {"r²SCAN_gap_without_the_coupling_eV": 0.68, "r²SCAN_gap_with_the_coupling_eV": 0.66, "valence_top_at": "A", "conduction_bottom_at": "L", "valence_spin_splitting_meV": 0, "valence_spin_splitting_coefficient_α_eV_Å": 0, "conduction_spin_splitting_meV": 0, "conduction_spin_splitting_coefficient_α_eV_Å": 0}, "ground_state": {"method": "r²SCAN", "program": "dft", "energy_above_hull_meV_per_atom": 18, "magnetic_order": "none"}, "notes_on_the_results": {"notes": ["Without the coupling, neither edge is a threefold level that lies clear of the other bands, so no split-off energy is given."]}, "run_times": {"this_property": ["r²SCAN+SOC single point with band energies (11 atoms, 81 k-points, with a search for the band edges over many further k-points): 13 s on 16 vCPUs (AMD EPYC)."]}}